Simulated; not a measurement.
{"formula": "Ca4Ga3", "space_group": "R-3m", "property": "Bader charges", "method": {"name": "r²SCAN, with Bader's analysis of the density", "program": "our DFT code", "known_error": "In our tests on over 100 crystals, our DFT code's and VASP's mean charges of an element differed by 0.01 e in the median, and by about 0.3 e at most, in perchlorates, where our DFT code's match a calculation with all the electrons."}, "notes": ["Sites are numbered by element in the order of the structure's list, and are given only where an element's atoms differ by 0.05 e or more.", "A Bader charge is not an oxidation state: in a salt it's usually smaller, and in an alloy it also counts how the atoms share the space.", "Our own script averages the atoms' charges, and gives any maximum of the density on a bond between two like atoms of a non-metal or metalloid to those atoms.", "Electrons between the atoms, as in an electride, count as an atom's unless the density has a maximum there."], "structure": {"cell": {"a": 5.145, "c": 25.381}, "sites": [["Ca", "6c", 0, 0, 0.1246], ["Ca", "6c", 0, 0, 0.375], ["Ga", "3a", 0, 0, 0], ["Ga", "6c", 0, 0, 0.2516]], "relaxed_in": "r²SCAN", "starting_structure": "a calculated one from the Alexandria database"}, "values": {"mean_charges_e": {"Ca": 1.28, "Ga": -1.71}, "charges_of_unlike_sites_e": {"Ga1": -1.11, "Ga2": -2.01}, "mean_basin_volumes_Å3": {"Ca": 16.8, "Ga": 42.3}}, "ground_state": {"method": "r²SCAN", "program": "our DFT code", "energy_above_hull_meV_per_atom": 89, "magnetic_order": "none"}, "run_times": {"this_property": ["Our DFT code, r²SCAN single point with Bader charges (7 atoms, 500 k-points): 19 s on 4 vCPUs (AMD EPYC)."]}}